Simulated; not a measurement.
{"formula": "CaYAl6", "space_group": "Pmm2", "property": "optical response and colour of a metal", "method": {"name": "r²SCAN", "program": "dft", "known_error": "In our tests on 21 metals, its reflectance near 633 nm missed the measured one by 4 percentage points in the median, but by 19 to 28 in copper, TiN and AuAl₂, and in an earlier test by 38 in VN."}, "notes": ["The spectrum is that of independent particles, without local fields or spin–orbit coupling. The free electrons' damping isn't calculated, but taken as 0.1 eV. The transitions between bands are smeared by 0.1 eV, and their lifetimes, which would smooth peaks and dips, are left out.", "A reflectance is a flat surface's at normal incidence, and the colour is that of its mirror reflection in daylight. They and ε are means over polarisations. The film is free-standing and has that mean ε, and the sunlight is AM1.5G. The sphere is far smaller than the wavelength, and a value for a range is a mean over photon energy.", "The lowest plasmon is taken as the first energy at which ε₁ rises through zero with an ε₂ under 2, or under 5 if that zero is sharp. The strongest peak of energy loss can lie far higher. Over 8 eV ε₁ often grazes zero, so the plasmon can be many eV wide, and another zero could have counted. Its energy hasn't been tested against measurement."], "structure": {"cell": {"a": 4.51, "b": 5.966, "c": 6.022}, "sites": [["Ca", "1a", 0, 0, 0], ["Y", "1d", 0.5, 0.5, 0.2222], ["Al", "1b", 0, 0.5, 0.8558], ["Al", "1c", 0.5, 0, 0.3763], ["Al", "2g", 0, 0.245, 0.4756], ["Al", "2h", 0.5, 0.2643, 0.7433]], "relaxed_in": "r²SCAN", "starting_structure": "a calculated one from the Alexandria database"}, "values": {"unscreened_plasma_energy_of_free_electrons_eV": 4.31, "least_unscreened_plasma_energy_over_polarisations_eV": 3.66, "polarisation_of_plasmon_and_onset": "along a", "lowest_plasmon_eV": 13.94, "interband_onset_eV": null, "reflectance_percent": {"450 nm": 65, "550 nm": 65, "633 nm": 65, "650 nm": 65}, "permittivity_at_633_nm": {"ε1": -8.0, "ε2": 33}, "interband_ε2": {"0.5 eV": 81, "0.75 eV": 39, "1 eV": 36, "1.25 eV": 36, "1.5 eV": 35, "2 eV": 31, "3 eV": 17, "5 eV": 5.4}, "plasmonic_quality_−ε1/ε2_at_633_nm": 0.24, "colour_CIELAB": {"L*": 85, "a*": 0, "b*": 0, "C*": 0}, "sunlight_absorbed_by_an_opaque_piece_percent": 34, "daylight_through_a_10_nm_film_percent": 15, "width_of_hyperbolic_range_eV": 0.0, "absorption_of_a_small_sphere_in_water_um2_per_um3": {"400 to 700 nm": 10, "700 to 1350 nm": 3.7}, "mean_interband_ε2_from_800_to_2500_nm": 41}, "ground_state": {"method": "r²SCAN", "program": "dft", "energy_above_hull_meV_per_atom": 62, "magnetic_order": "none"}, "notes_on_the_results": {"notes": ["The free electrons' plasma energy is 4.31 eV (4.6 along a, 4.5 along b and 3.7 along c). The plasmon is given for light polarised along a, where the crystal conducts best. With the transitions between bands, the lowest plasmon lies at 13.94 eV, where that polarisation's ε₁ rises through zero and ε₂, with the free electrons' part, is 0.09.", "For light polarised along a, the ε₂ of the transitions between bands is already over 1 at 0.3 eV, the lowest energy that is looked at, so no onset is given. A clear window, in which it stays under 1 just above the plasmon, is looked for only where the plasmon lies under 5 eV.", "At 633 nm, by axis, ε is −13 + 33i along a, −15 + 38i along b and 4.7 + 27i along c. Depending on the polarisation, it reflects 69% along a, 71% along b and 56% along c, a contrast of 15 points.", "The absorption of a small sphere of it in water has no strong, clear peak between 0.5 and 5 eV, but rises to 73 μm² per μm³ by 5 eV. The sphere's plasmon needs ε₁ near −3.5 and a small ε₂.", "From 0.67 eV to 2.39 eV, ε₁ is negative for one polarisation and positive for another. But to count as hyperbolic it has to be larger in size than ε₂ in both, and no such range is 0.05 eV wide. Within that stretch it comes nearest at 0.88 eV, where ε is −44 + 49i along a, −7.0 + 33i along b and 13 + 35i along c."]}, "run_times": {"this_property": ["r²SCAN single point with independent-particle optics (8 atoms, 350 k-points, 175-point k-mesh for the optics, 78 bands, k·p interpolation between the k-points): 78 s on 4 vCPUs (AMD EPYC)."]}}